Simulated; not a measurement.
{"formula": "SnF4", "space_group": "I4_1/amd", "property": "Mössbauer parameters", "of": {"nucleus": "119Sn"}, "method": {"name": "r²SCAN", "program": "dft", "known_error": "In our tests its isomer shifts missed 27 measured ones by 0.12 mm/s on average, and its splittings were typically a quarter off, and too large for tin(II)."}, "notes": ["The parameters are for atoms at rest. Velocities are for the γ ray of 23.87 keV. The splitting has the sign of eQVzz, for the excited level's tabulated quadrupole moment Q of −132 mb (Stone, IAEA, INDC(NDS)-0833, 2021).", "The isomer shift is against CaSnO₃ or SnO₂, from the density at the nucleus by a straight line that is fitted to the measured shifts of 27 sites. How well it ranks similar crystals hasn't been tested.", "Spin–orbit coupling is left out, which can move the gradients at and beside Sn. In our tests it moved some heavy elements' by next to nothing, and Bi's in Bi₂Se₃ by over half.", "The remaining notes are on the crystal's structure and ground state.", "The gap of a halide in r²SCAN is typically 25 to 35% too narrow, by our tests."], "values": {"sites": {"Sn": {"isomer_shift_mm_per_s": -0.32, "quadrupole_splitting_mm_per_s": -1.24, "Vzz_1e21_V_per_m2": 14.9, "asymmetry": 0, "Vzz_axis": "along c"}}}, "structure": {"origin_choice": 2, "cell": {"a": 6.36, "c": 5.83}, "sites": [["Sn", "4a", 0, 0.75, 0.125], ["F", "16h", 0, 0.0574, 0.1915]], "relaxed_in": "r²SCAN", "starting_structure": "a calculated one from the Open Quantum Materials Database"}, "ground_state": {"method": "r²SCAN", "program": "dft", "energy_above_hull_meV_per_atom": 7, "magnetic_order": "none"}, "notes_on_the_results": {"notes": ["By Löwdin's projections, Sn's valence shell holds 0.73 s and 1.22 p electrons, of which the p orbital along the axis of Vzz holds 0.39 electrons, and the two across it 0.41 each on average. These counts move charge from anions to cations, so they compare only between sites with like neighbours, and to about 0.03 electron. In our tests an imbalance of under 0.2 electron followed the gradient poorly. In a few test crystals an s electron was worth about +3.6 mm/s of shift, and a p electron −0.4.", "The remaining notes are on the crystal's structure and ground state.", "The crystal lies 7 meV per atom above another structure of this formula, a measured one (COD 1528582) in space group I4/mmm."]}, "run_times": {"this_property": ["r²SCAN single point with electric field gradients (10 atoms, 7×7×7 k-mesh): 5 s on 4 vCPUs (AMD EPYC).", "r²SCAN single point (10 atoms, 7×7×7 k-mesh): 6 s on 4 vCPUs (AMD EPYC).", "Together these used 44 vCPU-seconds."]}}